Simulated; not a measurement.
{"formula": "Pd2Ge", "space_group": "P-62m", "property": "vacancy", "of": {"defect": "Pd vacancy", "site": ["Pd", "3f", 0.3931, 0, 0], "charge": 0}, "method": {"name": "r²SCAN supercell, relaxed in a fixed cell", "program": "dft", "known_error": "In 25 pure metals the vacancy's energy was 0.3 eV from the measured one on average and up to 1.1 eV off; no alloy or metallic compound was checked, and of magnetic compounds only two oxides, whose O vacancies were 0.3 and 0.9 eV too high."}, "notes": ["It is in a supercell of 54 atoms that repeats every 9.7 Å.", "In the compound the chemical potential of Pd is at most its element's, and wherever it is lower, the vacancy costs less by as much.", "An element's sites are numbered in the order in which the structure lists them."], "caution": "The crystal's structure or ground state is in some doubt; see the notes after the results.", "structure": {"cell": {"a": 6.671, "c": 3.514}, "sites": [["Pd", "3f", 0.3931, 0, 0], ["Pd", "3g", 0.733, 0, 0.5], ["Ge", "1a", 0, 0, 0], ["Ge", "2d", "1/3", "2/3", 0.5]], "relaxed_in": "r²SCAN", "starting_structure": "a calculated one from the Materials Project"}, "values": {"formation_energy_with_its_atom_put_in_its_element_eV": 1.21, "the_same_with_no_atom_moved_eV": 1.28, "element_as": "fcc Pd (space group Fm-3m, ferromagnetic in r²SCAN, unlike the real metal; the moments lower it by about 10 meV per atom)", "change_of_net_moment_muB": 0.0}, "ground_state": {"method": "r²SCAN", "program": "dft", "energy_above_hull_meV_per_atom": 0, "magnetic_order": "none"}, "notes_on_the_results": {"notes": ["Of the sites that DFT relaxed, the cheapest is Pd1.", "Relaxing moves the nearest atoms: 5 Ge by 0.03 Å outwards on average; 6 Pd by 0.03 Å inwards on average.", "A learned potential (PET-OMat) gave DFT its first guesses, and found no other low minimum by pushing the atoms around this vacancy. Also relaxed: Pd2, 0.02 eV higher (its largest move is Pd's 0.18 Å).", "The remaining notes are on the crystal's structure and ground state.", "Learned potentials relaxed some other structures of this formula and put them higher, and DFT didn't calculate them, so one may still be lower."]}, "run_times": {"this_property": ["The learned potential PET-OMat, relaxations of a supercell with a vacancy (53 atoms, 2 defect positions): 37 s on 16 vCPUs (AMD EPYC).", "r²SCAN relaxation in a fixed cell, 3 runs (3×3×3 k-mesh, 4 steps): from 66 s (54 atoms) to 73 s (53 atoms) on 16 vCPUs (AMD EPYC), summing to 3.5 min.", "r²SCAN single point, 9 runs: from 41 s (53 atoms, 3×3×3 k-mesh) to 4.0 min (53 atoms, 175 k-points) on 16 vCPUs (AMD EPYC), summing to 16 min.", "r²SCAN single point (9 atoms, 162 k-points): 12 s on 4 vCPUs (AMD EPYC).", "Together these used 5.5 vCPU-hours.", "Its runs, timed or not, include those on the perfect crystal, but not any shared ones behind its element's energy."]}}